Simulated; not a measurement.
{"formula": "Cu2NiTe3", "space_group": "P2_1/m", "property": "relaxed structure and formation energy", "method": {"name": "r²SCAN+rVV10", "program": "dft", "known_error": "On layered crystals in our tests, it missed measured formation enthalpies by 0.08 eV per atom and volumes by 1.9% on average. Its competing phases and elements may have used any of our builds. Put on one zero, their energies agreed within 0.13 meV per atom in nine of ten, but about one magnetic run in fifty ended in another state."}, "notes": ["The values with spin–orbit coupling rest on a further run, with no atom moved. All the others leave it out.", "The hull is built from a list of measured and predicted phases of these elements, in the same method. Most of those were relaxed by a learned potential and then loosely by DFT, which in a few left the potential's cell as it was.", "In our tests the cohesive energies of 22 transition metals missed by 0.4 eV per atom on average, and a compound carries its elements' errors in proportion.", "The states at the Fermi level are averaged over about 0.1 eV.", "A label such as Cu1 counts that element's sites, in the structure's order.", "The formation energy is relative to fcc Cu, ferromagnetic fcc Ni and trigonal Te.", "Our list of phases has no other structure of this formula, so none was compared."], "values": {"formation_energy_eV_per_atom": -0.076, "energy_above_hull_meV_per_atom": 79, "cohesive_energy_eV_per_atom": 3.52, "band_gap_eV": 0.0, "states_at_fermi_level_per_eV_per_atom": 0.65, "unenhanced_sommerfeld_coefficient_mJ_per_K2_per_mol_of_atoms": 1.54, "density_g_per_cm3": 7.33, "volume_Å3_per_atom": 21.48, "magnetic_order": "none", "formation_energy_with_spin_orbit_eV_per_atom": -0.074, "band_gap_with_spin_orbit_eV": 0.0, "states_at_fermi_level_with_spin_orbit_per_eV_per_atom": 0.64, "dimensions_of_bonding": 2, "is_polar": false, "nearest_neighbours_Å": {"Ni–Te": 2.47, "Cu–Te": 2.55}, "neighbours": {"Cu1": "4 Te (1 at 2.55 and 3 at 2.59 Å) and 4 Cu (2 at 2.71 and 2 at 2.79 Å) [CuTe₄ tetrahedron, angles 92 to 119°]", "Cu2": "5 Te (1 at 2.64, 2 at 2.70 and 2 at 2.89 Å), 3 Ni (2 at 2.65 and 1 at 2.66 Å) and 2 Cu at 2.79 Å [1 more Te at 3.47 Å]", "Ni": "4 Te (2 at 2.47, 1 at 2.48 and 1 at 2.55 Å), 2 Ni at 2.52 Å and 3 Cu (2 at 2.65 and 1 at 2.66 Å) [NiTe₄ tetrahedron, angles 98 to 120°]", "Te1": "4 Cu (3 at 2.59 and 1 at 2.64 Å)", "Te2": "3 Ni (2 at 2.47 and 1 at 2.55 Å) and 2 Cu at 2.89 Å", "Te3": "1 Ni at 2.48 Å and 3 Cu (1 at 2.55 and 2 at 2.70 Å)"}, "lowest_mixture_of_other_formulas": [{"formula": "NiTe2", "space_group": "P-3m1", "share_of_atoms": 0.5, "formation_energy_eV_per_atom": -0.245, "structure_is_from": "the Materials Project"}, {"formula": "Cu7Te4", "space_group": "P-3m1", "share_of_atoms": 0.458, "formation_energy_eV_per_atom": -0.071, "structure_is_from": "OQMD"}, {"formula": "Cu", "share_of_atoms": 0.042}], "energy_above_that_mixture_meV_per_atom": 79}, "structure": {"cell": {"a": 7.405, "b": 3.737, "c": 9.737, "beta": 106.89}, "sites": [["Cu", "2e", 0.1065, 0.25, 0.0885], ["Cu", "2e", 0.6951, 0.25, 0.7113], ["Ni", "2e", 0.5421, 0.25, 0.4277], ["Te", "2e", 0.0669, 0.25, 0.8157], ["Te", "2e", 0.2326, 0.25, 0.4931], ["Te", "2e", 0.466, 0.25, 0.1627]], "relaxed_in": "r²SCAN+rVV10", "before_relaxation": {"source": "a calculated one from the Open Quantum Materials Database", "space_group": "P2_1/m", "cell": {"a": 7.438, "b": 3.752, "c": 9.841, "beta": 106.67}, "sites": [["Cu", "2e", 0.1036, 0.25, 0.0903], ["Cu", "2e", 0.7016, 0.25, 0.7106], ["Ni", "2e", 0.5416, 0.25, 0.4268], ["Te", "2e", 0.0758, 0.25, 0.818], ["Te", "2e", 0.2314, 0.25, 0.4932], ["Te", "2e", 0.4654, 0.25, 0.1624]]}}, "notes_on_the_results": {"notes": ["DFT reaches this structure both by itself and after a learned potential has taken the relaxation's first steps. No distortion of lower symmetry was looked for, except any that an order of spins or orbitals brings, so the crystal may be unstable against one.", "Through its 4 Te, Cu1 shares edges with 4 Cu, and corners with 3 Cu (Cu–Te–Cu 92 to 101°) and 1 Ni. Through its 5 Te, Cu2 shares edges with 4 Cu and 3 Ni, and corners with 1 Cu (Cu–Te–Cu 101°) and 2 Ni. Through its 4 Te, Ni shares edges with 3 Cu and 2 Ni, and corners with 3 Cu and 2 Ni (Ni–Te–Ni 98°).", "The strongest bonds, judged by their lengths, form layers, and the shortest contact between those is Te–Te at 3.69 Å.", "No lower state came from starting with parallel or opposed spins."]}, "run_times": {"relaxation_and_ground_state": ["The learned potential PET-OMat, first guess at the structure, which DFT may not use (12 atoms): 9 s on 4 vCPUs (AMD EPYC).", "r²SCAN+rVV10 single point, 3 runs (12 atoms): from 26 s to 27 s (both of those: 36 k-points, spin-polarised) on 4 vCPUs (Intel Xeon), summing to 79 s.", "r²SCAN+rVV10 single point, 11 runs (light settings): from 5 s (12 atoms, 144 k-points) to 54 s (24 atoms, 72 k-points, spin-polarised) on 16 vCPUs, summing to 4.2 min.", "r²SCAN+rVV10 relaxation, 5 runs (12 atoms): from 7 s (60 k-points, 3 steps) to 26 s (336 k-points, 5 steps) on 16 vCPUs (AMD EPYC), summing to 75 s.", "r²SCAN+rVV10 single point with band energies (12 atoms, 168 k-points, bands at 261 k-points): 24 s on 16 vCPUs (AMD EPYC).", "r²SCAN+rVV10 single point with density of states (12 atoms, 72 k-points, 576-point k-mesh for the density of states): 14 s on 16 vCPUs (Intel Xeon).", "r²SCAN+rVV10+SOC single point with density of states (12 atoms, 72 k-points, 576-point k-mesh for the density of states): 39 s on 16 vCPUs (AMD EPYC).", "Together these used 1.9 vCPU-hours."]}}